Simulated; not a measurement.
{"formula": "Sr2MnMoN4", "space_group": "Pmmn", "property": "effective masses", "method": {"name": "r²SCAN without spin–orbit coupling or phonons, as the bare bands' conductivity masses, averaged over each edge's carriers at 300 K", "program": "The DFT code and BoltzTraP2 26.3.1", "known_error": "We have no test on magnets, whose masses depend strongly on the functional."}, "notes": ["A carrier's mass is the harmonic mean over directions.", "The distance to the next band is the least at one k-point, among the states within 0.1 eV of the edge.", "The moments are held in their order, which a real crystal may have lost at 300 K. Another order, even of nearly the same energy, can halve or double a heavy mass.", "Coordinates of k are in the reciprocal axes of the conventional cell.", "The remaining notes are on the crystal's structure and ground state.", "r²SCAN can choose the wrong magnetic order, or give one to a crystal that really has none."], "caution": "Some of these results are doubtful; see the notes after them.", "values": {"electron_mass_mₑ": 1.1, "electron_masses_by_direction_mₑ": {"along a": 0.49, "along b": 2.1, "along c": 4.3}, "electron_density_of_states_mass_mₑ": 2.1, "effective_density_of_conduction_states_at_300_K_per_cm3": 7.9e+19, "conduction_bottom_at": "near k = (0, 0, 0.21)", "distance_to_the_next_conduction_band_of_its_spin_eV": 0.44, "hole_mass_mₑ": 1.2, "hole_masses_by_direction_mₑ": {"along b": 0.47, "along c": 3.5, "along a": 7.7}, "hole_density_of_states_mass_mₑ": 3.2, "effective_density_of_valence_states_at_300_K_per_cm3": 1.4e+20, "valence_top_at": "near k = (0.24, 0.5, 0.5)", "distance_to_the_next_valence_band_of_its_spin_eV": 0.49}, "structure": {"origin_choice": 2, "cell": {"a": 5.84, "b": 7.104, "c": 6.126}, "sites": [["Sr", "4e", 0.25, 0.0012, 0.2422], ["Mn", "2a", 0.25, 0.25, 0.7791], ["Mo", "2b", 0.25, 0.75, 0.8034], ["N", "4e", 0.25, 0.52, 0.6521], ["N", "4f", 0.5017, 0.25, 0.0083]], "relaxed_in": "r²SCAN", "starting_structure": "a calculated one from the Alexandria database"}, "ground_state": {"method": "r²SCAN", "program": "dft", "energy_above_hull_meV_per_atom": 20, "magnetic_order": "antiferromagnetic"}, "notes_on_the_results": {"notes": ["The gap of these bands, 0.79 eV, is well under HSE06's, 1.73, but HSE06 can overstate the gaps of such compounds, so either may be the nearer.", "The remaining notes are on the crystal's structure and ground state.", "In rougher runs, whose k-points may differ, another magnetic order lies only 2.6 meV per Mn above the one that is given, and has a gap in r²SCAN that is about 0.4 eV wider.", "Without a U, the gap in r²SCAN of a compound with moments on an open d shell can be several times too narrow."]}, "run_times": {"this_property": ["r²SCAN single point with band energies, 7 runs (16 atoms, 150 k-points, spin-polarised): from 24 s (bands at 45 k-points) to 72 s (bands at 320 k-points) on 16 vCPUs (AMD EPYC), summing to 4.8 min.", "BoltzTraP2, band interpolation and Boltzmann transport (16 atoms, 6 bands, 683 irreducible k-points): 24 s on 4 vCPUs (AMD EPYC).", "Together these used 79 vCPU-minutes."]}}